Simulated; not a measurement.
{"material": "amorphous Zn₀.₆Al₀.₄O₀.₇₃N₀.₃₁ on 4H-SiC", "family": "amorphous insulators on GaN and silicon carbide", "design": {"channel": "4H-SiC", "host": "Zn", "guest": "Al", "share": 0.4, "nitrogen": 0.3}, "what": "one periodic stack of amorphous Zn₀.₆Al₀.₄O₀.₇₃N₀.₃₁ and 4H-SiC(0001), with two interfaces", "formula": "Al26Zn39C120H24N24O54Si120", "method": "Quenched from the melt with the learned potential PET-MAD, and partly relaxed in r²SCAN with the channel's inner planes held. The barriers use this stack's line-up, HSE06 edges for the channel, and dielectric-dependent PBE0 edges for the vibrating glass. The channel is two mirrored halves, whose backs are capped with hydrogen and face each other across a gap.", "check_against_measurements": {"summary": "Barriers for holes were compared with 18 photoemission values from three groups, mostly of simple oxides on GaN. A change of insulator within one group's values was 0.63 eV off, against 1.03 eV for predicting no change, but among the metal oxides alone it was hardly better than predicting no change. Barriers for electrons failed the same check (1.6 eV off, no better than no change), and oxynitrides, the interface's own dipole and the other properties are unchecked.", "properties": {"barrier for holes": {"bar": "missed, with an error in a change of 0.63 eV, where 0.5 was allowed and predicting no change gives 1.03", "least_change_taken_as_resolved": "0.65 eV"}}, "failed": {"barrier for electrons": "an error in a change of 1.63 eV, against a bar of 0.50 and 1.60 for predicting no change"}}, "known_limit": "Against 12 measured cases on GaN and SiC, ten of this method's conduction edges were within about 0.8 eV, as often high as low. MgO's was about 3 eV too low, and that of an oxide of Al and Ti 1.5 eV too high. So a change in the barrier for electrons between insulators was no better than predicting none.", "caveats": ["By our own rule, a cell is partly crystallised if its cations' strongest Bragg peak is over half a perfect crystal's. Glassy ones have 0.15 to 0.4 of it, and some lie between.", "The hybrid's gaps of these glasses can miss those of real films by about 2 eV either way. Silica's is 9.9 eV against a measured 8.9 (Afanas'ev and Stesmans, 2000), and MgO's barriers on GaN are 2.3 eV for holes and 0.1 for electrons, against a measured 1.2 and 2.8 (Supardan and colleagues, 2019)."], "quench_ps": 14.1, "partly_crystallised": false, "strongest_bragg_peak_of_the_cations": 0.28, "barriers_ev": {"electrons": -1.219, "holes": 1.69}, "r2scan_gap_at_one_k_point_ev": 1.189, "largest_force_left_ev_angstrom": 0.1, "structure_from_learned_potential": {"lattice_angstrom": [[9.228, 5.328, 0.0], [-9.228, 5.328, 0.0], [0.0, 0.0, 47.696]], "sites_fractional": [["Si", 0.0055, 0.5015, 0.5765], ["Si", 0.163, 0.8341, 0.5758], ["Si", 0.9926, 0.9972, 0.5741], ["Si", 0.1647, 0.3316, 0.5747], ["Si", 0.3311, 0.6675, 0.5741], ["Si", 0.3294, 0.162, 0.575], ["Si", 0.5043, 0.4984, 0.5767], ["Si", 0.6603, 0.8319, 0.5746], ["Si", 0.4942, 0.9968, 0.574], ["Si", 0.6634, 0.3293, 0.5761], ["Si", 0.8358, 0.6682, 0.5741], ["Si", 0.8315, 0.1644, 0.5741], ["C", 0.1657, 0.668, 0.5617], ["C", 0.3295, 0.9975, 0.5612], ["C", 0.1631, 0.1642, 0.562], ["C", 0.3345, 0.5001, 0.5625], ["C", 0.4964, 0.832, 0.5608], ["C", 0.4976, 0.3304, 0.562], ["C", 0.6672, 0.6672, 0.5622], ["C", 0.828, 0.9973, 0.561], ["C", 0.6635, 0.1638, 0.5617], ["C", 0.834, 0.4986, 0.5627], ["C", 0.9991, 0.834, 0.5609], ["C", 0.9989, 0.333, 0.5617], ["Si", 0.1661, 0.6668, 0.5221], ["Si", 0.3325, 0.9995, 0.5218], ["Si", 0.1662, 0.1663, 0.5221], ["Si", 0.3338, 0.5, 0.5224], ["Si", 0.4994, 0.8331, 0.5215], ["Si", 0.4996, 0.3329, 0.5224], ["Si", 0.6666, 0.6666, 0.5222], ["Si", 0.8322, 0.9993, 0.5216], ["Si", 0.666, 0.1664, 0.522], ["Si", 0.8335, 0.4995, 0.5225], ["Si", 0.0001, 0.8334, 0.5217], ["Si", 0.9998, 0.3338, 0.5221], ["C", 0.1667, 0.5, 0.5087], ["C", 0.3333, 0.8333, 0.5087], ["C", 0.1667, 1.0, 0.5087], ["C", 0.3333, 0.3333, 0.5087], ["C", 0.5, 0.6667, 0.5087], ["C", 0.5, 0.1667, 0.5087], ["C", 0.6667, 0.5, 0.5087], ["C", 0.8333, 0.8333, 0.5087], ["C", 0.6667, 1.0, 0.5087], ["C", 0.8333, 0.3333, 0.5087], ["C", 0.0, 0.6667, 0.5087], ["C", 0.0, 0.1667, 0.5087], ["Si", 0.1667, 0.5, 0.469], ["Si", 0.3333, 0.8333, 0.469], ["Si", 0.1667, 1.0, 0.469], ["Si", 0.3333, 0.3333, 0.469], ["Si", 0.5, 0.6667, 0.469], ["Si", 0.5, 0.1667, 0.469], ["Si", 0.6667, 0.5, 0.469], ["Si", 0.8333, 0.8333, 0.469], ["Si", 0.6667, 1.0, 0.469], ["Si", 0.8333, 0.3333, 0.469], ["Si", 0.0, 0.6667, 0.469], ["Si", 0.0, 0.1667, 0.469], ["C", 0.1667, 0.6667, 0.4558], ["C", 0.3333, 0.0, 0.4558], ["C", 0.1667, 0.1667, 0.4558], ["C", 0.3333, 0.5, 0.4558], ["C", 0.5, 0.8333, 0.4558], ["C", 0.5, 0.3333, 0.4558], ["C", 0.6667, 0.6667, 0.4558], ["C", 0.8333, 0.0, 0.4558], ["C", 0.6667, 0.1667, 0.4558], ["C", 0.8333, 0.5, 0.4558], ["C", 0.0, 0.8333, 0.4558], ["C", 0.0, 0.3333, 0.4558], ["Si", 0.1667, 0.6667, 0.4162], ["Si", 0.3333, 0.0, 0.4162], ["Si", 0.1667, 0.1667, 0.4162], ["Si", 0.3333, 0.5, 0.4162], ["Si", 0.5, 0.8333, 0.4162], ["Si", 0.5, 0.3333, 0.4162], ["Si", 0.6667, 0.6667, 0.4162], ["Si", 0.8333, 0.0, 0.4162], ["Si", 0.6667, 0.1667, 0.4162], ["Si", 0.8333, 0.5, 0.4162], ["Si", 0.0, 0.8333, 0.4162], ["Si", 0.0, 0.3333, 0.4162], ["C", 1.0, 0.5, 0.4031], ["C", 0.1667, 0.8333, 0.4031], ["C", 0.0, 0.0, 0.4031], ["C", 0.1667, 0.3333, 0.4031], ["C", 0.3333, 0.6667, 0.4031], ["C", 0.3333, 0.1667, 0.4031], ["C", 0.5, 0.5, 0.4031], ["C", 0.6667, 0.8333, 0.4031], ["C", 0.5, 1.0, 0.4031], ["C", 0.6667, 0.3333, 0.4031], ["C", 0.8333, 0.6667, 0.4031], ["C", 0.8333, 0.1667, 0.4031], ["Si", 1.0, 0.5, 0.3634], ["Si", 0.1667, 0.8333, 0.3634], ["Si", 0.0, 0.0, 0.3634], ["Si", 0.1667, 0.3333, 0.3634], ["Si", 0.3333, 0.6667, 0.3634], ["Si", 0.3333, 0.1667, 0.3634], ["Si", 0.5, 0.5, 0.3634], ["Si", 0.6667, 0.8333, 0.3634], ["Si", 0.5, 1.0, 0.3634], ["Si", 0.6667, 0.3333, 0.3634], ["Si", 0.8333, 0.6667, 0.3634], ["Si", 0.8333, 0.1667, 0.3634], ["C", 0.1667, 0.6667, 0.3502], ["C", 0.3333, 0.0, 0.3502], ["C", 0.1667, 0.1667, 0.3502], ["C", 0.3333, 0.5, 0.3502], ["C", 0.5, 0.8333, 0.3502], ["C", 0.5, 0.3333, 0.3502], ["C", 0.6667, 0.6667, 0.3502], ["C", 0.8333, 0.0, 0.3502], ["C", 0.6667, 0.1667, 0.3502], ["C", 0.8333, 0.5, 0.3502], ["C", 0.0, 0.8333, 0.3502], ["C", 0.0, 0.3333, 0.3502], ["H", 0.1667, 0.6667, 0.3277], ["H", 0.3333, 0.0, 0.3277], ["H", 0.1667, 0.1667, 0.3277], ["H", 0.3333, 0.5, 0.3277], ["H", 0.5, 0.8333, 0.3277], ["H", 0.5, 0.3333, 0.3277], ["H", 0.6667, 0.6667, 0.3277], ["H", 0.8333, 0.0, 0.3277], ["H", 0.6667, 0.1667, 0.3277], ["H", 0.8333, 0.5, 0.3277], ["H", 0.0, 0.8333, 0.3277], ["H", 0.0, 0.3333, 0.3277], ["Si", 0.0049, 0.5074, 0.998], ["Si", 0.1699, 0.8394, 0.0002], ["Si", 0.0051, 0.008, 0.0003], ["Si", 0.1695, 0.3392, 0.0008], ["Si", 0.3368, 0.6745, 0.0004], ["Si", 0.3363, 0.1729, 0.999], ["Si", 0.5037, 0.5093, 0.0003], ["Si", 0.6703, 0.8438, 0.0018], ["Si", 0.5013, 0.0047, 0.0003], ["Si", 0.6664, 0.3394, 0.9973], ["Si", 0.8345, 0.6702, 0.0001], ["Si", 0.8388, 0.1751, 0.9997], ["C", 0.1692, 0.6728, 0.0129], ["C", 0.3355, 0.0064, 0.0131], ["C", 0.1716, 0.1728, 0.0132], ["C", 0.3354, 0.506, 0.0132], ["C", 0.5016, 0.8397, 0.0143], ["C", 0.502, 0.3393, 0.012], ["C", 0.6701, 0.6737, 0.0139], ["C", 0.8389, 0.0085, 0.0137], ["C", 0.6683, 0.1727, 0.0118], ["C", 0.8342, 0.5028, 0.012], ["C", 0.0025, 0.8382, 0.0126], ["C", 0.0037, 0.3401, 0.0135], ["Si", 0.1668, 0.6674, 0.0525], ["Si", 0.3337, 0.001, 0.0527], ["Si", 0.1674, 0.1675, 0.0528], ["Si", 0.3335, 0.5011, 0.0528], ["Si", 0.5, 0.8344, 0.0532], ["Si", 0.5007, 0.3343, 0.0522], ["Si", 0.6673, 0.6675, 0.053], ["Si", 0.8346, 0.0018, 0.0529], ["Si", 0.6672, 0.1681, 0.0521], ["Si", 0.8332, 0.4998, 0.052], ["Si", 0.0003, 0.8339, 0.0526], ["Si", 0.0004, 0.3344, 0.0526], ["C", 0.1667, 0.5, 0.0659], ["C", 0.3333, 0.8333, 0.0659], ["C", 0.1667, 1.0, 0.0659], ["C", 0.3333, 0.3333, 0.0659], ["C", 0.5, 0.6667, 0.0659], ["C", 0.5, 0.1667, 0.0659], ["C", 0.6667, 0.5, 0.0659], ["C", 0.8333, 0.8333, 0.0659], ["C", 0.6667, 1.0, 0.0659], ["C", 0.8333, 0.3333, 0.0659], ["C", 0.0, 0.6667, 0.0659], ["C", 0.0, 0.1667, 0.0659], ["Si", 0.1667, 0.5, 0.1056], ["Si", 0.3333, 0.8333, 0.1056], ["Si", 0.1667, 1.0, 0.1056], ["Si", 0.3333, 0.3333, 0.1056], ["Si", 0.5, 0.6667, 0.1056], ["Si", 0.5, 0.1667, 0.1056], ["Si", 0.6667, 0.5, 0.1056], ["Si", 0.8333, 0.8333, 0.1056], ["Si", 0.6667, 1.0, 0.1056], ["Si", 0.8333, 0.3333, 0.1056], ["Si", 0.0, 0.6667, 0.1056], ["Si", 0.0, 0.1667, 0.1056], ["C", 0.1667, 0.6667, 0.1188], ["C", 0.3333, 0.0, 0.1188], ["C", 0.1667, 0.1667, 0.1188], ["C", 0.3333, 0.5, 0.1188], ["C", 0.5, 0.8333, 0.1188], ["C", 0.5, 0.3333, 0.1188], ["C", 0.6667, 0.6667, 0.1188], ["C", 0.8333, 0.0, 0.1188], ["C", 0.6667, 0.1667, 0.1188], ["C", 0.8333, 0.5, 0.1188], ["C", 0.0, 0.8333, 0.1188], ["C", 0.0, 0.3333, 0.1188], ["Si", 0.1667, 0.6667, 0.1584], ["Si", 0.3333, 0.0, 0.1584], ["Si", 0.1667, 0.1667, 0.1584], ["Si", 0.3333, 0.5, 0.1584], ["Si", 0.5, 0.8333, 0.1584], ["Si", 0.5, 0.3333, 0.1584], ["Si", 0.6667, 0.6667, 0.1584], ["Si", 0.8333, 0.0, 0.1584], ["Si", 0.6667, 0.1667, 0.1584], ["Si", 0.8333, 0.5, 0.1584], ["Si", 0.0, 0.8333, 0.1584], ["Si", 0.0, 0.3333, 0.1584], ["C", 1.0, 0.5, 0.1715], ["C", 0.1667, 0.8333, 0.1715], ["C", 0.0, 0.0, 0.1715], ["C", 0.1667, 0.3333, 0.1715], ["C", 0.3333, 0.6667, 0.1715], ["C", 0.3333, 0.1667, 0.1715], ["C", 0.5, 0.5, 0.1715], ["C", 0.6667, 0.8333, 0.1715], ["C", 0.5, 1.0, 0.1715], ["C", 0.6667, 0.3333, 0.1715], ["C", 0.8333, 0.6667, 0.1715], ["C", 0.8333, 0.1667, 0.1715], ["Si", 1.0, 0.5, 0.2112], ["Si", 0.1667, 0.8333, 0.2112], ["Si", 0.0, 0.0, 0.2112], ["Si", 0.1667, 0.3333, 0.2112], ["Si", 0.3333, 0.6667, 0.2112], ["Si", 0.3333, 0.1667, 0.2112], ["Si", 0.5, 0.5, 0.2112], ["Si", 0.6667, 0.8333, 0.2112], ["Si", 0.5, 1.0, 0.2112], ["Si", 0.6667, 0.3333, 0.2112], ["Si", 0.8333, 0.6667, 0.2112], ["Si", 0.8333, 0.1667, 0.2112], ["C", 0.1667, 0.6667, 0.2244], ["C", 0.3333, 0.0, 0.2244], ["C", 0.1667, 0.1667, 0.2244], ["C", 0.3333, 0.5, 0.2244], ["C", 0.5, 0.8333, 0.2244], ["C", 0.5, 0.3333, 0.2244], ["C", 0.6667, 0.6667, 0.2244], ["C", 0.8333, 0.0, 0.2244], ["C", 0.6667, 0.1667, 0.2244], ["C", 0.8333, 0.5, 0.2244], ["C", 0.0, 0.8333, 0.2244], ["C", 0.0, 0.3333, 0.2244], ["H", 0.1667, 0.6667, 0.2468], ["H", 0.3333, 0.0, 0.2468], ["H", 0.1667, 0.1667, 0.2468], ["H", 0.3333, 0.5, 0.2468], ["H", 0.5, 0.8333, 0.2468], ["H", 0.5, 0.3333, 0.2468], ["H", 0.6667, 0.6667, 0.2468], ["H", 0.8333, 0.0, 0.2468], ["H", 0.6667, 0.1667, 0.2468], ["H", 0.8333, 0.5, 0.2468], ["H", 0.0, 0.8333, 0.2468], ["H", 0.0, 0.3333, 0.2468], ["Zn", 0.8215, 0.9837, 0.6391], ["Zn", 0.0975, 0.1029, 0.8841], ["O", 0.4353, 0.1143, 0.9134], ["O", 0.1179, 0.2393, 0.7507], ["Al", 0.4582, 0.5239, 0.9045], ["Zn", 0.8896, 0.4833, 0.6835], ["O", 0.8676, 0.1158, 0.7217], ["O", 0.318, 0.7605, 0.7261], ["O", 0.8211, 0.6188, 0.9033], ["Al", 0.2242, 0.384, 0.7748], ["N", 0.1198, 0.9536, 0.9022], ["Zn", 0.8805, 0.0703, 0.8434], ["O", 0.3178, 0.508, 0.7049], ["O", 0.5167, 0.5389, 0.8695], ["O", 0.4341, 0.2924, 0.7284], ["O", 0.1325, 0.9891, 0.6525], ["Zn", 0.5526, 0.5728, 0.7798], ["Al", 0.7344, 0.7411, 0.696], ["Zn", 0.9953, 0.0276, 0.7216], ["O", 0.544, 0.0508, 0.7164], ["Zn", 0.938, 0.2445, 0.757], ["O", 0.9972, 0.1708, 0.6571], ["O", 0.0183, 0.1882, 0.9129], ["Zn", 0.9968, 0.8008, 0.6824], ["Al", 0.2938, 0.966, 0.8944], ["O", 0.6374, 0.8284, 0.6093], ["Al", 0.7994, 0.2872, 0.8395], ["Zn", 0.7134, 0.7823, 0.8344], ["Zn", 0.3377, 0.49, 0.6245], ["Zn", 0.1477, 0.9886, 0.9427], ["Zn", 0.0891, 0.4451, 0.8517], ["O", 0.8501, 0.6788, 0.6094], ["O", 0.4897, 0.9937, 0.9652], ["Zn", 0.2604, 0.3203, 0.7214], ["Zn", 0.4907, 0.313, 0.6313], ["Zn", 0.9175, 0.8145, 0.8884], ["Zn", 0.6754, 0.0162, 0.9455], ["O", 0.339, 0.1714, 0.9641], ["N", 0.6438, 0.9911, 0.6547], ["Zn", 0.6734, 0.1631, 0.629], ["Zn", 0.6031, 0.1429, 0.8906], ["Zn", 0.1487, 0.7778, 0.762], ["Al", 0.8719, 0.2021, 0.899], ["Zn", 0.6419, 0.8576, 0.8878], ["Zn", 0.8377, 0.4866, 0.6233], ["O", 0.3826, 0.2606, 0.8497], ["Zn", 0.35, 0.1496, 0.7793], ["O", 0.1648, 0.3317, 0.9659], ["O", 0.289, 0.2844, 0.7953], ["Al", 0.3347, 0.8402, 0.9499], ["O", 0.116, 0.5936, 0.8783], ["N", 0.0241, 0.5116, 0.6133], ["Al", 0.4277, 0.5124, 0.6772], ["Zn", 0.5674, 0.8437, 0.6815], ["O", 0.5083, 0.3979, 0.9169], ["O", 0.4816, 0.9828, 0.6088], ["O", 0.2934, 0.5258, 0.9111], ["Zn", 0.5636, 0.0949, 0.6766], ["Zn", 0.4208, 0.7241, 0.7891], ["O", 0.3262, 0.8258, 0.6516], ["O", 0.2825, 0.9725, 0.7543], ["N", 0.4337, 0.1458, 0.6601], ["Zn", 0.8746, 0.6956, 0.7485], ["O", 0.3303, 0.6784, 0.6097], ["N", 0.3478, 0.6856, 0.9638], ["O", 0.7629, 0.4271, 0.7154], ["O", 0.1703, 0.1405, 0.6994], ["N", 0.8152, 0.8869, 0.8648], ["Al", 0.1578, 0.1666, 0.6627], ["Al", 0.608, 0.4415, 0.7224], ["O", 0.0776, 0.4063, 0.7848], ["O", 0.5775, 0.6981, 0.9179], ["O", 0.5975, 0.5429, 0.6931], ["O", 0.2621, 0.4518, 0.838], ["Al", 0.4187, 0.9417, 0.7409], ["O", 0.3106, 0.8216, 0.9128], ["O", 0.1631, 0.3344, 0.609], ["Al", 0.0493, 0.5463, 0.7972], ["N", 0.0104, 0.0188, 0.9639], ["O", 0.7551, 0.2338, 0.7675], ["N", 0.6625, 0.3228, 0.6121], ["O", 0.8579, 0.3491, 0.9131], ["O", 0.8331, 0.3099, 0.6627], ["Zn", 0.8188, 0.4261, 0.7546], ["N", 0.1522, 0.8374, 0.6123], ["Al", 0.4837, 0.2505, 0.9394], ["N", 0.5502, 0.6779, 0.8134], ["O", 0.9396, 0.4572, 0.8268], ["Zn", 0.1772, 0.5097, 0.9472], ["Al", 0.253, 0.2811, 0.832], ["Zn", 0.6738, 0.973, 0.7311], ["Al", 0.2902, 0.6703, 0.8922], ["Al", 0.3003, 0.0009, 0.6344], ["N", 0.0054, 0.5043, 0.9625], ["Zn", 0.7108, 0.53, 0.9385], ["O", 0.8337, 0.678, 0.9657], ["N", 0.0502, 0.658, 0.6686], ["Zn", 0.3756, 0.1673, 0.6961], ["N", 0.905, 0.8176, 0.7175], ["N", 0.3755, 0.5601, 0.7629], ["O", 0.9681, 0.979, 0.6082], ["Zn", 0.3289, 0.8958, 0.8212], ["Al", 0.1565, 0.6869, 0.6318], ["O", 0.0886, 0.1511, 0.8459], ["N", 0.5144, 0.4975, 0.6127], ["N", 0.6639, 0.339, 0.9599], ["Zn", 0.945, 0.5458, 0.8975], ["O", 0.5087, 0.5284, 0.9661], ["Zn", 0.8338, 0.849, 0.9535], ["Al", 0.6271, 0.0994, 0.7907], ["Zn", 0.9937, 0.3232, 0.6303], ["O", 0.4661, 0.6642, 0.6559], ["N", 0.6654, 0.8495, 0.9661], ["O", 0.3152, 0.3477, 0.6596], ["O", 0.8345, 0.1576, 0.6085], ["Al", 0.5151, 0.6864, 0.9523], ["Al", 0.4643, 0.1598, 0.8416], ["Zn", 0.5883, 0.4088, 0.8713], ["O", 0.1883, 0.8514, 0.9652], ["O", 0.23, 0.7143, 0.8025], ["Al", 0.4083, 0.6505, 0.7292], ["O", 0.326, 0.1455, 0.6092], ["N", 0.8481, 0.1845, 0.9633], ["O", 0.9128, 0.2569, 0.8636], ["N", 0.6436, 0.273, 0.8587], ["Al", 0.9883, 0.851, 0.6284], ["O", 0.7461, 0.1237, 0.8197], ["O", 0.669, 0.536, 0.7551], ["Al", 0.8413, 0.3477, 0.9499], ["Zn", 0.8596, 0.1744, 0.6839], ["Zn", 0.2293, 0.7333, 0.689], ["O", 0.357, 0.9849, 0.8593], ["Al", 0.4851, 0.8359, 0.6301], ["N", 0.6927, 0.0418, 0.9051], ["Al", 0.0127, 0.1806, 0.9499], ["Zn", 0.6663, 0.6671, 0.6318], ["N", 0.4628, 0.0984, 0.8055], ["N", 0.8203, 0.7989, 0.6586], ["Al", 0.4358, 0.6007, 0.8449], ["N", 0.9716, 0.6119, 0.7699], ["O", 0.4278, 0.7319, 0.8668], ["O", 0.5347, 0.9342, 0.7688], ["N", 0.5983, 0.7773, 0.716]]}, "structure_after_r2scan": {"lattice_angstrom": [[9.228, 5.328, 0.0], [-9.228, 5.328, 0.0], [0.0, 0.0, 47.696]], "sites_fractional": [["Si", 0.0047, 0.4994, 0.5764], ["Si", 0.1631, 0.8331, 0.5756], ["Si", 0.9925, 0.9961, 0.5737], ["Si", 0.1653, 0.3297, 0.5742], ["Si", 0.3307, 0.6659, 0.574], ["Si", 0.3296, 0.1609, 0.5745], ["Si", 0.5043, 0.497, 0.5764], ["Si", 0.6604, 0.8308, 0.5743], ["Si", 0.4935, 0.9941, 0.5739], ["Si", 0.6633, 0.3279, 0.5759], ["Si", 0.8356, 0.6673, 0.5741], ["Si", 0.8312, 0.1627, 0.5738], ["C", 0.1652, 0.6665, 0.5619], ["C", 0.3297, 0.9962, 0.5611], ["C", 0.1632, 0.1626, 0.5616], ["C", 0.3346, 0.4991, 0.5624], ["C", 0.4962, 0.8302, 0.5608], ["C", 0.4977, 0.3294, 0.5619], ["C", 0.6672, 0.6662, 0.5621], ["C", 0.8279, 0.9962, 0.5608], ["C", 0.6631, 0.162, 0.5617], ["C", 0.8337, 0.4976, 0.5628], ["C", 0.9991, 0.8328, 0.5609], ["C", 0.9989, 0.3316, 0.5617], ["Si", 0.166, 0.6666, 0.5221], ["Si", 0.3325, 0.9991, 0.5218], ["Si", 0.1661, 0.1659, 0.5219], ["Si", 0.334, 0.4999, 0.5223], ["Si", 0.4993, 0.8328, 0.5215], ["Si", 0.4996, 0.3327, 0.5223], ["Si", 0.6667, 0.6665, 0.5221], ["Si", 0.8321, 0.999, 0.5215], ["Si", 0.6656, 0.1658, 0.522], ["Si", 0.8336, 0.4994, 0.5225], ["Si", 0.0001, 0.8332, 0.5216], ["Si", 0.9997, 0.3335, 0.522], ["C", 0.1667, 0.5, 0.5087], ["C", 0.3333, 0.8333, 0.5087], ["C", 0.1667, 1.0, 0.5087], ["C", 0.3333, 0.3333, 0.5087], ["C", 0.5, 0.6667, 0.5087], ["C", 0.5, 0.1667, 0.5087], ["C", 0.6667, 0.5, 0.5087], ["C", 0.8333, 0.8333, 0.5087], ["C", 0.6667, 1.0, 0.5087], ["C", 0.8333, 0.3333, 0.5087], ["C", 0.0, 0.6667, 0.5087], ["C", 0.0, 0.1667, 0.5087], ["Si", 0.1667, 0.5, 0.469], ["Si", 0.3333, 0.8333, 0.469], ["Si", 0.1667, 1.0, 0.469], ["Si", 0.3333, 0.3333, 0.469], ["Si", 0.5, 0.6667, 0.469], ["Si", 0.5, 0.1667, 0.469], ["Si", 0.6667, 0.5, 0.469], ["Si", 0.8333, 0.8333, 0.469], ["Si", 0.6667, 1.0, 0.469], ["Si", 0.8333, 0.3333, 0.469], ["Si", 0.0, 0.6667, 0.469], ["Si", 0.0, 0.1667, 0.469], ["C", 0.1667, 0.6667, 0.4558], ["C", 0.3333, 0.0, 0.4558], ["C", 0.1667, 0.1667, 0.4558], ["C", 0.3333, 0.5, 0.4558], ["C", 0.5, 0.8333, 0.4558], ["C", 0.5, 0.3333, 0.4558], ["C", 0.6667, 0.6667, 0.4558], ["C", 0.8333, 0.0, 0.4558], ["C", 0.6667, 0.1667, 0.4558], ["C", 0.8333, 0.5, 0.4558], ["C", 0.0, 0.8333, 0.4558], ["C", 0.0, 0.3333, 0.4558], ["Si", 0.1667, 0.6667, 0.4162], ["Si", 0.3333, 0.0, 0.4162], ["Si", 0.1667, 0.1667, 0.4162], ["Si", 0.3333, 0.5, 0.4162], ["Si", 0.5, 0.8333, 0.4162], ["Si", 0.5, 0.3333, 0.4162], ["Si", 0.6667, 0.6667, 0.4162], ["Si", 0.8333, 0.0, 0.4162], ["Si", 0.6667, 0.1667, 0.4162], ["Si", 0.8333, 0.5, 0.4162], ["Si", 0.0, 0.8333, 0.4162], ["Si", 0.0, 0.3333, 0.4162], ["C", 1.0, 0.5, 0.4031], ["C", 0.1667, 0.8333, 0.4031], ["C", 0.0, 0.0, 0.4031], ["C", 0.1667, 0.3333, 0.4031], ["C", 0.3333, 0.6667, 0.4031], ["C", 0.3333, 0.1667, 0.4031], ["C", 0.5, 0.5, 0.4031], ["C", 0.6667, 0.8333, 0.4031], ["C", 0.5, 1.0, 0.4031], ["C", 0.6667, 0.3333, 0.4031], ["C", 0.8333, 0.6667, 0.4031], ["C", 0.8333, 0.1667, 0.4031], ["Si", 1.0, 0.5, 0.3634], ["Si", 0.1667, 0.8333, 0.3634], ["Si", 0.0, 0.0, 0.3634], ["Si", 0.1667, 0.3333, 0.3634], ["Si", 0.3333, 0.6667, 0.3634], ["Si", 0.3333, 0.1667, 0.3634], ["Si", 0.5, 0.5, 0.3634], ["Si", 0.6667, 0.8333, 0.3634], ["Si", 0.5, 1.0, 0.3634], ["Si", 0.6667, 0.3333, 0.3634], ["Si", 0.8333, 0.6667, 0.3634], ["Si", 0.8333, 0.1667, 0.3634], ["C", 0.1667, 0.6667, 0.3502], ["C", 0.3333, 0.0, 0.3502], ["C", 0.1667, 0.1667, 0.3502], ["C", 0.3333, 0.5, 0.3502], ["C", 0.5, 0.8333, 0.3502], ["C", 0.5, 0.3333, 0.3502], ["C", 0.6667, 0.6667, 0.3502], ["C", 0.8333, 0.0, 0.3502], ["C", 0.6667, 0.1667, 0.3502], ["C", 0.8333, 0.5, 0.3502], ["C", 0.0, 0.8333, 0.3502], ["C", 0.0, 0.3333, 0.3502], ["H", 0.1667, 0.6667, 0.3277], ["H", 0.3333, 0.0, 0.3277], ["H", 0.1667, 0.1667, 0.3277], ["H", 0.3333, 0.5, 0.3277], ["H", 0.5, 0.8333, 0.3277], ["H", 0.5, 0.3333, 0.3277], ["H", 0.6667, 0.6667, 0.3277], ["H", 0.8333, 0.0, 0.3277], ["H", 0.6667, 0.1667, 0.3277], ["H", 0.8333, 0.5, 0.3277], ["H", 0.0, 0.8333, 0.3277], ["H", 0.0, 0.3333, 0.3277], ["Si", 0.0032, 0.5036, 0.9977], ["Si", 0.1691, 0.8355, 0.0002], ["Si", 0.004, 0.0034, 0.0003], ["Si", 0.1681, 0.3344, 0.0007], ["Si", 0.3359, 0.6697, 0.0004], ["Si", 0.3346, 0.1686, 0.9992], ["Si", 0.5025, 0.5043, 0.0005], ["Si", 0.6684, 0.839, 0.0015], ["Si", 0.4998, 0.0004, 0.0004], ["Si", 0.6648, 0.3341, 0.9976], ["Si", 0.8335, 0.6667, 0.9998], ["Si", 0.8376, 0.1698, 0.9997], ["C", 0.1681, 0.6689, 0.0127], ["C", 0.3345, 0.0028, 0.0131], ["C", 0.1701, 0.1688, 0.0132], ["C", 0.3344, 0.5017, 0.0131], ["C", 0.5004, 0.8359, 0.0142], ["C", 0.5008, 0.3353, 0.0121], ["C", 0.6691, 0.6697, 0.0138], ["C", 0.8373, 0.0038, 0.0136], ["C", 0.6675, 0.1684, 0.0119], ["C", 0.8332, 0.4996, 0.0118], ["C", 0.0017, 0.8342, 0.0125], ["C", 0.0027, 0.3367, 0.0133], ["Si", 0.1666, 0.6666, 0.0525], ["Si", 0.3335, 0.0005, 0.0527], ["Si", 0.1672, 0.1669, 0.0528], ["Si", 0.3332, 0.5002, 0.0528], ["Si", 0.4998, 0.8337, 0.0532], ["Si", 0.5004, 0.3336, 0.0523], ["Si", 0.6672, 0.667, 0.053], ["Si", 0.8342, 0.0009, 0.0529], ["Si", 0.6669, 0.1671, 0.0522], ["Si", 0.833, 0.4993, 0.052], ["Si", 0.0001, 0.8332, 0.0526], ["Si", 0.0003, 0.334, 0.0526], ["C", 0.1667, 0.5, 0.0659], ["C", 0.3333, 0.8333, 0.0659], ["C", 0.1667, 1.0, 0.0659], ["C", 0.3333, 0.3333, 0.0659], ["C", 0.5, 0.6667, 0.0659], ["C", 0.5, 0.1667, 0.0659], ["C", 0.6667, 0.5, 0.0659], ["C", 0.8333, 0.8333, 0.0659], ["C", 0.6667, 1.0, 0.0659], ["C", 0.8333, 0.3333, 0.0659], ["C", 0.0, 0.6667, 0.0659], ["C", 0.0, 0.1667, 0.0659], ["Si", 0.1667, 0.5, 0.1056], ["Si", 0.3333, 0.8333, 0.1056], ["Si", 0.1667, 1.0, 0.1056], ["Si", 0.3333, 0.3333, 0.1056], ["Si", 0.5, 0.6667, 0.1056], ["Si", 0.5, 0.1667, 0.1056], ["Si", 0.6667, 0.5, 0.1056], ["Si", 0.8333, 0.8333, 0.1056], ["Si", 0.6667, 1.0, 0.1056], ["Si", 0.8333, 0.3333, 0.1056], ["Si", 0.0, 0.6667, 0.1056], ["Si", 0.0, 0.1667, 0.1056], ["C", 0.1667, 0.6667, 0.1188], ["C", 0.3333, 0.0, 0.1188], ["C", 0.1667, 0.1667, 0.1188], ["C", 0.3333, 0.5, 0.1188], ["C", 0.5, 0.8333, 0.1188], ["C", 0.5, 0.3333, 0.1188], ["C", 0.6667, 0.6667, 0.1188], ["C", 0.8333, 0.0, 0.1188], ["C", 0.6667, 0.1667, 0.1188], ["C", 0.8333, 0.5, 0.1188], ["C", 0.0, 0.8333, 0.1188], ["C", 0.0, 0.3333, 0.1188], ["Si", 0.1667, 0.6667, 0.1584], ["Si", 0.3333, 0.0, 0.1584], ["Si", 0.1667, 0.1667, 0.1584], ["Si", 0.3333, 0.5, 0.1584], ["Si", 0.5, 0.8333, 0.1584], ["Si", 0.5, 0.3333, 0.1584], ["Si", 0.6667, 0.6667, 0.1584], ["Si", 0.8333, 0.0, 0.1584], ["Si", 0.6667, 0.1667, 0.1584], ["Si", 0.8333, 0.5, 0.1584], ["Si", 0.0, 0.8333, 0.1584], ["Si", 0.0, 0.3333, 0.1584], ["C", 1.0, 0.5, 0.1715], ["C", 0.1667, 0.8333, 0.1715], ["C", 0.0, 0.0, 0.1715], ["C", 0.1667, 0.3333, 0.1715], ["C", 0.3333, 0.6667, 0.1715], ["C", 0.3333, 0.1667, 0.1715], ["C", 0.5, 0.5, 0.1715], ["C", 0.6667, 0.8333, 0.1715], ["C", 0.5, 1.0, 0.1715], ["C", 0.6667, 0.3333, 0.1715], ["C", 0.8333, 0.6667, 0.1715], ["C", 0.8333, 0.1667, 0.1715], ["Si", 1.0, 0.5, 0.2112], ["Si", 0.1667, 0.8333, 0.2112], ["Si", 0.0, 0.0, 0.2112], ["Si", 0.1667, 0.3333, 0.2112], ["Si", 0.3333, 0.6667, 0.2112], ["Si", 0.3333, 0.1667, 0.2112], ["Si", 0.5, 0.5, 0.2112], ["Si", 0.6667, 0.8333, 0.2112], ["Si", 0.5, 1.0, 0.2112], ["Si", 0.6667, 0.3333, 0.2112], ["Si", 0.8333, 0.6667, 0.2112], ["Si", 0.8333, 0.1667, 0.2112], ["C", 0.1667, 0.6667, 0.2244], ["C", 0.3333, 0.0, 0.2244], ["C", 0.1667, 0.1667, 0.2244], ["C", 0.3333, 0.5, 0.2244], ["C", 0.5, 0.8333, 0.2244], ["C", 0.5, 0.3333, 0.2244], ["C", 0.6667, 0.6667, 0.2244], ["C", 0.8333, 0.0, 0.2244], ["C", 0.6667, 0.1667, 0.2244], ["C", 0.8333, 0.5, 0.2244], ["C", 0.0, 0.8333, 0.2244], ["C", 0.0, 0.3333, 0.2244], ["H", 0.1667, 0.6667, 0.2468], ["H", 0.3333, 0.0, 0.2468], ["H", 0.1667, 0.1667, 0.2468], ["H", 0.3333, 0.5, 0.2468], ["H", 0.5, 0.8333, 0.2468], ["H", 0.5, 0.3333, 0.2468], ["H", 0.6667, 0.6667, 0.2468], ["H", 0.8333, 0.0, 0.2468], ["H", 0.6667, 0.1667, 0.2468], ["H", 0.8333, 0.5, 0.2468], ["H", 0.0, 0.8333, 0.2468], ["H", 0.0, 0.3333, 0.2468], ["Zn", 0.8173, 0.9799, 0.6374], ["Zn", 0.0918, 0.0851, 0.8826], ["O", 0.4283, 0.1008, 0.9142], ["O", 0.1139, 0.2335, 0.7495], ["Al", 0.4523, 0.5065, 0.9043], ["Zn", 0.89, 0.4813, 0.6839], ["O", 0.8625, 0.1111, 0.7221], ["O", 0.3097, 0.7569, 0.7274], ["O", 0.8043, 0.5904, 0.9007], ["Al", 0.2179, 0.3731, 0.7744], ["N", 0.1115, 0.935, 0.9017], ["Zn", 0.8645, 0.0529, 0.8434], ["O", 0.3128, 0.5103, 0.7044], ["O", 0.5133, 0.5185, 0.8695], ["O", 0.4328, 0.2958, 0.726], ["O", 0.1326, 0.9914, 0.6519], ["Zn", 0.5479, 0.5637, 0.7795], ["Al", 0.7291, 0.7458, 0.6951], ["Zn", 0.9971, 0.0284, 0.7225], ["O", 0.5371, 0.041, 0.715], ["Zn", 0.9329, 0.2435, 0.7561], ["O", 0.9964, 0.1764, 0.6563], ["O", 0.0146, 0.1744, 0.9125], ["Zn", 0.9916, 0.7981, 0.682], ["Al", 0.2896, 0.9525, 0.8949], ["O", 0.638, 0.8273, 0.6091], ["Al", 0.7947, 0.2773, 0.8401], ["Zn", 0.7032, 0.7635, 0.8352], ["Zn", 0.3386, 0.4885, 0.6242], ["Zn", 0.1409, 0.9757, 0.9424], ["Zn", 0.0831, 0.434, 0.8526], ["O", 0.8516, 0.6782, 0.6094], ["O", 0.4869, 0.9874, 0.9652], ["Zn", 0.2574, 0.3203, 0.7201], ["Zn", 0.4923, 0.3125, 0.6307], ["Zn", 0.9107, 0.796, 0.8879], ["Zn", 0.6725, 0.0086, 0.9455], ["O", 0.3361, 0.1655, 0.9644], ["N", 0.648, 0.9947, 0.655], ["Zn", 0.664, 0.1526, 0.6277], ["Zn", 0.5962, 0.1295, 0.8904], ["Zn", 0.1472, 0.7706, 0.7622], ["Al", 0.8678, 0.1885, 0.8991], ["Zn", 0.6354, 0.8425, 0.8883], ["Zn", 0.8364, 0.4845, 0.624], ["O", 0.3555, 0.2328, 0.8509], ["Zn", 0.3391, 0.1332, 0.7822], ["O", 0.1627, 0.3251, 0.9657], ["O", 0.2764, 0.2689, 0.7953], ["Al", 0.3333, 0.833, 0.9501], ["O", 0.1131, 0.5849, 0.8789], ["N", 0.0229, 0.5081, 0.6137], ["Al", 0.4261, 0.5178, 0.6769], ["Zn", 0.5522, 0.8596, 0.6837], ["O", 0.5078, 0.3859, 0.9176], ["O", 0.4787, 0.9765, 0.6088], ["O", 0.2893, 0.5125, 0.9109], ["Zn", 0.5924, 0.1366, 0.6773], ["Zn", 0.4086, 0.7059, 0.7907], ["O", 0.325, 0.8189, 0.6524], ["O", 0.2791, 0.968, 0.7553], ["N", 0.4353, 0.1455, 0.6592], ["Zn", 0.8769, 0.692, 0.7472], ["O", 0.3294, 0.6759, 0.6096], ["N", 0.346, 0.6777, 0.9636], ["O", 0.7658, 0.4369, 0.7162], ["O", 0.1668, 0.1393, 0.6986], ["N", 0.8074, 0.8704, 0.8651], ["Al", 0.1555, 0.1684, 0.662], ["Al", 0.6068, 0.4446, 0.7216], ["O", 0.0728, 0.4007, 0.7836], ["O", 0.5727, 0.6816, 0.9176], ["O", 0.5956, 0.547, 0.6925], ["O", 0.2524, 0.4354, 0.8382], ["Al", 0.4163, 0.941, 0.7409], ["O", 0.3089, 0.8097, 0.913], ["O", 0.166, 0.3309, 0.6084], ["Al", 0.0446, 0.5387, 0.7974], ["N", 0.0094, 0.0127, 0.9637], ["O", 0.7487, 0.2306, 0.7685], ["N", 0.6641, 0.3197, 0.6119], ["O", 0.8529, 0.3343, 0.9134], ["O", 0.8016, 0.2938, 0.6684], ["Zn", 0.8046, 0.4221, 0.756], ["N", 0.1533, 0.8365, 0.6123], ["Al", 0.4803, 0.2372, 0.9401], ["N", 0.5406, 0.66, 0.8137], ["O", 0.936, 0.4464, 0.8269], ["Zn", 0.1751, 0.5025, 0.9476], ["Al", 0.2373, 0.2619, 0.832], ["Zn", 0.6719, 0.9677, 0.733], ["Al", 0.2877, 0.6585, 0.8925], ["Al", 0.3009, 0.0023, 0.634], ["N", 0.001, 0.4978, 0.9618], ["Zn", 0.6992, 0.5194, 0.9407], ["O", 0.8325, 0.6733, 0.9651], ["N", 0.0477, 0.6556, 0.6686], ["Zn", 0.3716, 0.1669, 0.6945], ["N", 0.9002, 0.8175, 0.7171], ["N", 0.3704, 0.551, 0.7628], ["O", 0.9677, 0.9774, 0.6078], ["Zn", 0.3303, 0.8873, 0.8229], ["Al", 0.1578, 0.6854, 0.6317], ["O", 0.0703, 0.1291, 0.8444], ["N", 0.5153, 0.4961, 0.6125], ["N", 0.6609, 0.3291, 0.9602], ["Zn", 0.9456, 0.5324, 0.8998], ["O", 0.5088, 0.5216, 0.9662], ["Zn", 0.8318, 0.8452, 0.9532], ["Al", 0.6215, 0.0925, 0.7913], ["Zn", 0.9981, 0.3205, 0.6286], ["O", 0.4698, 0.6691, 0.6554], ["N", 0.6617, 0.8413, 0.9657], ["O", 0.3119, 0.3514, 0.6598], ["O", 0.8336, 0.1566, 0.6083], ["Al", 0.5125, 0.6772, 0.952], ["Al", 0.4595, 0.1568, 0.8435], ["Zn", 0.6316, 0.4278, 0.8773], ["O", 0.1866, 0.8436, 0.9651], ["O", 0.2265, 0.707, 0.8033], ["Al", 0.403, 0.6483, 0.7296], ["O", 0.3264, 0.1449, 0.6086], ["N", 0.847, 0.1767, 0.9631], ["O", 0.9074, 0.2455, 0.8638], ["N", 0.6413, 0.2698, 0.8595], ["Al", 0.9899, 0.8514, 0.6281], ["O", 0.7397, 0.1129, 0.8201], ["O", 0.666, 0.5306, 0.7552], ["Al", 0.8374, 0.3377, 0.9501], ["Zn", 0.8462, 0.1517, 0.6826], ["Zn", 0.2259, 0.7327, 0.6894], ["O", 0.3618, 0.9759, 0.8606], ["Al", 0.485, 0.8292, 0.6307], ["N", 0.6876, 0.0288, 0.9047], ["Al", 0.0122, 0.1737, 0.9496], ["Zn", 0.667, 0.6655, 0.6315], ["N", 0.4586, 0.0895, 0.8073], ["N", 0.8208, 0.7996, 0.6582], ["Al", 0.4292, 0.5796, 0.8457], ["N", 0.9678, 0.6072, 0.7703], ["O", 0.4227, 0.7143, 0.8667], ["O", 0.5336, 0.9323, 0.7684], ["N", 0.5905, 0.7766, 0.7157]]}, "definitions": "The barrier for holes is the channel's valence edge less the insulator's, and that for electrons is the insulator's conduction edge less the channel's. By our own rule, the glass's valence edge passes over one filled level for every 20 anions, which in oxides usually puts it 0.2 to 0.7 eV under the highest, and with nitrogen can put it further. Its conduction edge passes over up to as many empty levels that are spread over fewer than ten atoms.", "run_times": ["r²SCAN and HSE06 on the channel's crystal (8 atoms): 8 s on 16 vCPUs (Intel Xeon).", "melt, quench and vibrations of the glass with PET-MAD, 6 runs (143 atoms): 1,953 to 4,898 s each on 4 vCPUs (AMD EPYC, Intel Xeon).", "r²SCAN relaxation of the glass in the DFT code, 6 runs (143 atoms): 219 to 388 s each on 16 vCPUs (AMD EPYC, Intel Xeon).", "levels of the glass in the DFT code, once with HSE06 and twice with dielectric-dependent PBE0, 6 runs (143 atoms): 472 to 660 s each on 16 vCPUs (AMD EPYC).", "melt and quench of the insulator on the channel with PET-MAD, 10 runs (311 atoms): 677 to 2,107 s each on 16 vCPUs (AMD EPYC, Intel Xeon).", "r²SCAN relaxation of the stack in the DFT code, 10 runs (407 atoms): 187 to 512 s each on 16 vCPUs (AMD EPYC)."]}